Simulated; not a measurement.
{"formula": "C7H5NO5Pb", "space_group": "P2_1/c", "property": "band gap under pressure", "method": {"name": "r²SCAN+rVV10, from cells of slightly less and more volume with the shape and atoms relaxed, at 0 K", "program": "dft", "known_error": "In our tests of r²SCAN on nine mostly stiff crystals without moments, the gap's dE/d ln V was on average 1.0 eV from the measured one and its dE/dP 7 meV per GPa, though a soft crystal's error per GPa can be many times that."}, "notes": ["The slopes leave out spin–orbit coupling, which can change them.", "The remaining notes are on the crystal's structure and ground state.", "The gap in r²SCAN+rVV10 is typically 20 to 30% too narrow, by our tests."], "values": {"gap_slope_with_pressure_meV_per_GPa": -125, "gap_slope_with_log_volume_eV": 3.28, "least_direct_gap_slope_with_log_volume_eV": 3.03, "hydrostatic_bulk_modulus_GPa": 26.3}, "structure": {"cell": {"a": 10.827, "b": 11.081, "c": 6.474, "beta": 90.03}, "sites": [["N", "4e", 0.2293, 0.0717, 0.154], ["H", "4e", 0.0466, 0.0194, 0.1577], ["H", "4e", 0.1154, 0.1001, 0.6074], ["H", "4e", 0.2473, 0.5948, 0.1741], ["H", "4e", 0.3419, 0.1477, 0.6082], ["H", "4e", 0.3873, 0.5529, 0.1555], ["Pb", "4e", 0.3135, 0.636, 0.7186], ["C", "4e", 0.0638, 0.2129, 0.1291], ["C", "4e", 0.0724, 0.738, 0.3687], ["C", "4e", 0.1086, 0.0957, 0.1452], ["C", "4e", 0.1482, 0.1923, 0.6179], ["C", "4e", 0.2732, 0.2181, 0.6196], ["C", "4e", 0.3102, 0.1624, 0.1401], ["C", "4e", 0.4454, 0.1316, 0.1548], ["O", "4e", 0.1025, 0.6522, 0.8592], ["O", "4e", 0.1473, 0.6507, 0.3747], ["O", "4e", 0.3101, 0.566, 0.0773], ["O", "4e", 0.4734, 0.029, 0.2288], ["O", "4e", 0.4789, 0.7092, 0.4053]], "relaxed_in": "r²SCAN+rVV10", "starting_structure": "a measured one from the Crystallography Open Database"}, "ground_state": {"method": "r²SCAN+rVV10", "program": "dft", "energy_above_hull_meV_per_atom": 155, "band_gap_eV": 2.73, "band_gap_with_spin_orbit_eV": 2.7, "magnetic_order": "none"}, "notes_on_the_results": {"notes": ["With 2% less and more volume (steps of 0.02 in ln V), and the shape and atoms relaxed, the pressure changes by +0.55 and −0.50 GPa, which is a bulk modulus of 26.3 GPa. Each 1% of volume changes a by 0.01%, b by 0.40% and c by 0.59%, and the angles too.", "The r²SCAN+rVV10 gap changes by −65 meV when squeezed and by +66 meV when stretched, so dE/d ln V is 3.28 eV and dE/dP is −124.6 meV per GPa.", "The least direct gap changes by −60 meV when squeezed and by +61 meV when stretched, so its dE/d ln V is 3.03 eV and its dE/dP is −115.1 meV per GPa."]}, "run_times": {"this_property": ["r²SCAN+rVV10 relaxation in a fixed cell, 9 runs (76 atoms, 54 k-points): from 33 s (2 steps) to 4.2 min (10 steps) on 16 vCPUs, summing to 17 min.", "r²SCAN+rVV10 single point with band energies, 3 runs (76 atoms): from 26 s (16 k-points, bands at 23 k-points) to 48 s (12 k-points, bands at 24 k-points) on 16 vCPUs, summing to 1.9 min.", "Together these used 5.1 vCPU-hours."]}}